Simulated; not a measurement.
{"material": "amorphous La₀.₆Mg₀.₄O₀.₇₉N₀.₃₄ on GaN", "family": "amorphous insulators on GaN and silicon carbide", "design": {"channel": "GaN", "host": "La", "guest": "Mg", "share": 0.4, "nitrogen": 0.3}, "what": "one periodic stack of amorphous La₀.₆Mg₀.₄O₀.₇₉N₀.₃₄ and GaN(0001), with two interfaces", "formula": "Ga120La33Mg22H18N141O49", "method": "Quenched from the melt with the learned potential PET-MAD, and partly relaxed in r²SCAN with the channel's inner planes held. The barriers use this stack's line-up, HSE06 edges for the channel, and dielectric-dependent PBE0 edges for the vibrating glass. The channel is two mirrored halves, whose backs are capped with hydrogen and face each other across a gap.", "check_against_measurements": {"summary": "Barriers for holes were compared with 18 photoemission values from three groups, mostly of simple oxides on GaN. A change of insulator within one group's values was 0.63 eV off, against 1.03 eV for predicting no change, but among the metal oxides alone it was hardly better than predicting no change. Barriers for electrons failed the same check (1.6 eV off, no better than no change), and oxynitrides, the interface's own dipole and the other properties are unchecked.", "properties": {"barrier for holes": {"bar": "missed, with an error in a change of 0.63 eV, where 0.5 was allowed and predicting no change gives 1.03", "least_change_taken_as_resolved": "0.65 eV"}}, "failed": {"barrier for electrons": "an error in a change of 1.63 eV, against a bar of 0.50 and 1.60 for predicting no change"}}, "known_limit": "Against 12 measured cases on GaN and SiC, ten of this method's conduction edges were within about 0.8 eV, as often high as low. MgO's was about 3 eV too low, and that of an oxide of Al and Ti 1.5 eV too high. So a change in the barrier for electrons between insulators was no better than predicting none.", "caveats": ["By our own rule, a cell is partly crystallised if its cations' strongest Bragg peak is over half a perfect crystal's. Glassy ones have 0.15 to 0.4 of it, and some lie between.", "The hybrid's gaps of these glasses can miss those of real films by about 2 eV either way. Silica's is 9.9 eV against a measured 8.9 (Afanas'ev and Stesmans, 2000), and MgO's barriers on GaN are 2.3 eV for holes and 0.1 for electrons, against a measured 1.2 and 2.8 (Supardan and colleagues, 2019)."], "against_photoemission": "This very pair wasn't compared. In the check's La₂O₃ on GaN, the barrier for holes is 0.97 eV below one group's measured value. Nitrogen moves the valence edge, and this design may miss by another amount.", "quench_ps": 13.8, "partly_crystallised": false, "strongest_bragg_peak_of_the_cations": 0.3, "barriers_ev": {"electrons": 0.693, "holes": -0.858}, "r2scan_gap_at_one_k_point_ev": 1.17, "largest_force_left_ev_angstrom": 0.161, "structure_from_learned_potential": {"lattice_angstrom": [[9.567, 5.524, 0.0], [-9.567, 5.524, 0.0], [0.0, 0.0, 49.999]], "sites_fractional": [["Ga", 0.0205, 0.5025, 0.5613], ["Ga", 0.1526, 0.8203, 0.5638], ["Ga", 0.9936, 0.9965, 0.563], ["Ga", 0.167, 0.3486, 0.5594], ["Ga", 0.3137, 0.6451, 0.5611], ["Ga", 0.3246, 0.1626, 0.5614], ["Ga", 0.5045, 0.4983, 0.5598], ["Ga", 0.6616, 0.8329, 0.5544], ["Ga", 0.4886, 0.9946, 0.5679], ["Ga", 0.6676, 0.3326, 0.5611], ["Ga", 0.8427, 0.6722, 0.5516], ["Ga", 0.8379, 0.1662, 0.5634], ["N", 0.1682, 0.6719, 0.5461], ["N", 0.3246, 0.9927, 0.5508], ["N", 0.1587, 0.1697, 0.5499], ["N", 0.3432, 0.4997, 0.5463], ["N", 0.4882, 0.8241, 0.5516], ["N", 0.4995, 0.3285, 0.5483], ["N", 0.6705, 0.6685, 0.5474], ["N", 0.8299, 0.9979, 0.5482], ["N", 0.6633, 0.1611, 0.5507], ["N", 0.8402, 0.5001, 0.5499], ["N", 0.0039, 0.8415, 0.5462], ["N", 0.9925, 0.3279, 0.5461], ["Ga", 0.1664, 0.6679, 0.5083], ["Ga", 0.3325, 0.9983, 0.5109], ["Ga", 0.1658, 0.1674, 0.5099], ["Ga", 0.334, 0.5, 0.5081], ["Ga", 0.4953, 0.8329, 0.5097], ["Ga", 0.4994, 0.3315, 0.5092], ["Ga", 0.665, 0.6657, 0.5072], ["Ga", 0.8357, 0.0026, 0.5088], ["Ga", 0.666, 0.1645, 0.5109], ["Ga", 0.8345, 0.4964, 0.5087], ["Ga", 0.0046, 0.8378, 0.5077], ["Ga", 0.9986, 0.3321, 0.5083], ["N", 0.0, 0.5, 0.4964], ["N", 0.1667, 0.8333, 0.4964], ["N", 0.0, 0.0, 0.4964], ["N", 0.1667, 0.3333, 0.4964], ["N", 0.3333, 0.6667, 0.4964], ["N", 0.3333, 0.1667, 0.4964], ["N", 0.5, 0.5, 0.4964], ["N", 0.6667, 0.8333, 0.4964], ["N", 0.5, 0.0, 0.4964], ["N", 0.6667, 0.3333, 0.4964], ["N", 0.8333, 0.6667, 0.4964], ["N", 0.8333, 0.1667, 0.4964], ["Ga", 0.0, 0.5, 0.4573], ["Ga", 0.1667, 0.8333, 0.4573], ["Ga", 0.0, 0.0, 0.4573], ["Ga", 0.1667, 0.3333, 0.4573], ["Ga", 0.3333, 0.6667, 0.4573], ["Ga", 0.3333, 0.1667, 0.4573], ["Ga", 0.5, 0.5, 0.4573], ["Ga", 0.6667, 0.8333, 0.4573], ["Ga", 0.5, 0.0, 0.4573], ["Ga", 0.6667, 0.3333, 0.4573], ["Ga", 0.8333, 0.6667, 0.4573], ["Ga", 0.8333, 0.1667, 0.4573], ["N", 0.1667, 0.6667, 0.4445], ["N", 0.3333, 1.0, 0.4445], ["N", 0.1667, 0.1667, 0.4445], ["N", 0.3333, 0.5, 0.4445], ["N", 0.5, 0.8333, 0.4445], ["N", 0.5, 0.3333, 0.4445], ["N", 0.6667, 0.6667, 0.4445], ["N", 0.8333, 1.0, 0.4445], ["N", 0.6667, 0.1667, 0.4445], ["N", 0.8333, 0.5, 0.4445], ["N", 0.0, 0.8333, 0.4445], ["N", 1.0, 0.3333, 0.4445], ["Ga", 0.1667, 0.6667, 0.4053], ["Ga", 0.3333, 1.0, 0.4053], ["Ga", 0.1667, 0.1667, 0.4053], ["Ga", 0.3333, 0.5, 0.4053], ["Ga", 0.5, 0.8333, 0.4053], ["Ga", 0.5, 0.3333, 0.4053], ["Ga", 0.6667, 0.6667, 0.4053], ["Ga", 0.8333, 1.0, 0.4053], ["Ga", 0.6667, 0.1667, 0.4053], ["Ga", 0.8333, 0.5, 0.4053], ["Ga", 0.0, 0.8333, 0.4053], ["Ga", 1.0, 0.3333, 0.4053], ["N", 0.0, 0.5, 0.3925], ["N", 0.1667, 0.8333, 0.3925], ["N", 0.0, 0.0, 0.3925], ["N", 0.1667, 0.3333, 0.3925], ["N", 0.3333, 0.6667, 0.3925], ["N", 0.3333, 0.1667, 0.3925], ["N", 0.5, 0.5, 0.3925], ["N", 0.6667, 0.8333, 0.3925], ["N", 0.5, 0.0, 0.3925], ["N", 0.6667, 0.3333, 0.3925], ["N", 0.8333, 0.6667, 0.3925], ["N", 0.8333, 0.1667, 0.3925], ["Ga", 0.0, 0.5, 0.3534], ["Ga", 0.1667, 0.8333, 0.3534], ["Ga", 0.0, 0.0, 0.3534], ["Ga", 0.1667, 0.3333, 0.3534], ["Ga", 0.3333, 0.6667, 0.3534], ["Ga", 0.3333, 0.1667, 0.3534], ["Ga", 0.5, 0.5, 0.3534], ["Ga", 0.6667, 0.8333, 0.3534], ["Ga", 0.5, 0.0, 0.3534], ["Ga", 0.6667, 0.3333, 0.3534], ["Ga", 0.8333, 0.6667, 0.3534], ["Ga", 0.8333, 0.1667, 0.3534], ["N", 0.1667, 0.6667, 0.3406], ["N", 0.3333, 1.0, 0.3406], ["N", 0.1667, 0.1667, 0.3406], ["N", 0.3333, 0.5, 0.3406], ["N", 0.5, 0.8333, 0.3406], ["N", 0.5, 0.3333, 0.3406], ["N", 0.6667, 0.6667, 0.3406], ["N", 0.8333, 1.0, 0.3406], ["N", 0.6667, 0.1667, 0.3406], ["N", 0.8333, 0.5, 0.3406], ["N", 0.0, 0.8333, 0.3406], ["N", 1.0, 0.3333, 0.3406], ["H", 0.3333, 1.0, 0.3202], ["H", 0.1667, 0.1667, 0.3202], ["H", 0.3333, 0.5, 0.3202], ["H", 0.5, 0.8333, 0.3202], ["H", 0.6667, 0.6667, 0.3202], ["H", 0.6667, 0.1667, 0.3202], ["H", 0.8333, 0.5, 0.3202], ["H", 0.0, 0.8333, 0.3202], ["H", 1.0, 0.3333, 0.3202], ["Ga", 0.0066, 0.4998, 0.0014], ["Ga", 0.1676, 0.8319, 0.9945], ["Ga", 0.0021, 0.996, 0.0091], ["Ga", 0.163, 0.3263, 0.0005], ["Ga", 0.3306, 0.6621, 0.9982], ["Ga", 0.3347, 0.1647, 0.0001], ["Ga", 0.4965, 0.5025, 0.0008], ["Ga", 0.6653, 0.832, 0.9976], ["Ga", 0.4975, 0.9988, 0.0001], ["Ga", 0.6716, 0.3305, 0.0032], ["Ga", 0.8288, 0.6622, 0.0007], ["Ga", 0.837, 0.167, 0.9974], ["N", 0.1699, 0.6709, 0.012], ["N", 0.3295, 0.9962, 0.0121], ["N", 0.1695, 0.164, 0.014], ["N", 0.3275, 0.4958, 0.0127], ["N", 0.4997, 0.8307, 0.0116], ["N", 0.5022, 0.3344, 0.0127], ["N", 0.6655, 0.6685, 0.0127], ["N", 0.8332, 0.9971, 0.012], ["N", 0.6683, 0.1613, 0.0132], ["N", 0.8375, 0.5003, 0.0135], ["N", 0.0005, 0.8271, 0.0125], ["N", 0.9993, 0.3296, 0.0135], ["Ga", 0.1681, 0.6683, 0.0512], ["Ga", 0.3323, 0.9987, 0.0513], ["Ga", 0.1696, 0.1691, 0.0533], ["Ga", 0.3325, 0.5003, 0.0518], ["Ga", 0.4996, 0.8325, 0.0511], ["Ga", 0.5002, 0.3337, 0.052], ["Ga", 0.6664, 0.6675, 0.0518], ["Ga", 0.8303, 0.9998, 0.0523], ["Ga", 0.6668, 0.1652, 0.0521], ["Ga", 0.8344, 0.5001, 0.0525], ["Ga", 0.001, 0.8296, 0.0525], ["Ga", 0.9995, 0.3326, 0.0521], ["N", 0.0, 0.5, 0.0647], ["N", 0.1667, 0.8333, 0.0647], ["N", 0.0, 0.0, 0.0647], ["N", 0.1667, 0.3333, 0.0647], ["N", 0.3333, 0.6667, 0.0647], ["N", 0.3333, 0.1667, 0.0647], ["N", 0.5, 0.5, 0.0647], ["N", 0.6667, 0.8333, 0.0647], ["N", 0.5, 0.0, 0.0647], ["N", 0.6667, 0.3333, 0.0647], ["N", 0.8333, 0.6667, 0.0647], ["N", 0.8333, 0.1667, 0.0647], ["Ga", 0.0, 0.5, 0.1039], ["Ga", 0.1667, 0.8333, 0.1039], ["Ga", 0.0, 0.0, 0.1039], ["Ga", 0.1667, 0.3333, 0.1039], ["Ga", 0.3333, 0.6667, 0.1039], ["Ga", 0.3333, 0.1667, 0.1039], ["Ga", 0.5, 0.5, 0.1039], ["Ga", 0.6667, 0.8333, 0.1039], ["Ga", 0.5, 0.0, 0.1039], ["Ga", 0.6667, 0.3333, 0.1039], ["Ga", 0.8333, 0.6667, 0.1039], ["Ga", 0.8333, 0.1667, 0.1039], ["N", 0.1667, 0.6667, 0.1167], ["N", 0.3333, 1.0, 0.1167], ["N", 0.1667, 0.1667, 0.1167], ["N", 0.3333, 0.5, 0.1167], ["N", 0.5, 0.8333, 0.1167], ["N", 0.5, 0.3333, 0.1167], ["N", 0.6667, 0.6667, 0.1167], ["N", 0.8333, 1.0, 0.1167], ["N", 0.6667, 0.1667, 0.1167], ["N", 0.8333, 0.5, 0.1167], ["N", 0.0, 0.8333, 0.1167], ["N", 1.0, 0.3333, 0.1167], ["Ga", 0.1667, 0.6667, 0.1558], ["Ga", 0.3333, 1.0, 0.1558], ["Ga", 0.1667, 0.1667, 0.1558], ["Ga", 0.3333, 0.5, 0.1558], ["Ga", 0.5, 0.8333, 0.1558], ["Ga", 0.5, 0.3333, 0.1558], ["Ga", 0.6667, 0.6667, 0.1558], ["Ga", 0.8333, 1.0, 0.1558], ["Ga", 0.6667, 0.1667, 0.1558], ["Ga", 0.8333, 0.5, 0.1558], ["Ga", 0.0, 0.8333, 0.1558], ["Ga", 1.0, 0.3333, 0.1558], ["N", 0.0, 0.5, 0.1686], ["N", 0.1667, 0.8333, 0.1686], ["N", 0.0, 0.0, 0.1686], ["N", 0.1667, 0.3333, 0.1686], ["N", 0.3333, 0.6667, 0.1686], ["N", 0.3333, 0.1667, 0.1686], ["N", 0.5, 0.5, 0.1686], ["N", 0.6667, 0.8333, 0.1686], ["N", 0.5, 0.0, 0.1686], ["N", 0.6667, 0.3333, 0.1686], ["N", 0.8333, 0.6667, 0.1686], ["N", 0.8333, 0.1667, 0.1686], ["Ga", 0.0, 0.5, 0.2078], ["Ga", 0.1667, 0.8333, 0.2078], ["Ga", 0.0, 0.0, 0.2078], ["Ga", 0.1667, 0.3333, 0.2078], ["Ga", 0.3333, 0.6667, 0.2078], ["Ga", 0.3333, 0.1667, 0.2078], ["Ga", 0.5, 0.5, 0.2078], ["Ga", 0.6667, 0.8333, 0.2078], ["Ga", 0.5, 0.0, 0.2078], ["Ga", 0.6667, 0.3333, 0.2078], ["Ga", 0.8333, 0.6667, 0.2078], ["Ga", 0.8333, 0.1667, 0.2078], ["N", 0.1667, 0.6667, 0.2206], ["N", 0.3333, 1.0, 0.2206], ["N", 0.1667, 0.1667, 0.2206], ["N", 0.3333, 0.5, 0.2206], ["N", 0.5, 0.8333, 0.2206], ["N", 0.5, 0.3333, 0.2206], ["N", 0.6667, 0.6667, 0.2206], ["N", 0.8333, 1.0, 0.2206], ["N", 0.6667, 0.1667, 0.2206], ["N", 0.8333, 0.5, 0.2206], ["N", 0.0, 0.8333, 0.2206], ["N", 1.0, 0.3333, 0.2206], ["H", 0.3333, 1.0, 0.241], ["H", 0.1667, 0.1667, 0.241], ["H", 0.3333, 0.5, 0.241], ["H", 0.5, 0.8333, 0.241], ["H", 0.6667, 0.6667, 0.241], ["H", 0.6667, 0.1667, 0.241], ["H", 0.8333, 0.5, 0.241], ["H", 0.0, 0.8333, 0.241], ["H", 1.0, 0.3333, 0.241], ["La", 0.8265, 0.6109, 0.6143], ["O", 0.6858, 0.4001, 0.867], ["La", 0.6493, 0.6575, 0.9307], ["O", 0.5192, 0.3881, 0.9184], ["La", 0.4834, 0.9597, 0.6514], ["N", 0.7352, 0.0616, 0.6685], ["O", 0.3145, 0.1747, 0.5979], ["La", 0.0099, 0.0584, 0.7073], ["O", 0.6003, 0.2831, 0.8177], ["O", 0.0928, 0.2119, 0.7537], ["O", 0.6768, 0.3512, 0.5992], ["O", 0.8757, 0.0993, 0.7983], ["Mg", 0.9739, 0.7559, 0.9401], ["La", 0.1443, 0.6019, 0.8191], ["Mg", 0.6131, 0.2047, 0.8514], ["La", 0.7366, 0.7288, 0.7528], ["La", 0.3616, 0.6142, 0.8681], ["O", 0.1908, 0.4104, 0.8421], ["La", 0.1354, 0.2562, 0.8041], ["O", 0.664, 0.8379, 0.9596], ["O", 0.2235, 0.8611, 0.6585], ["O", 0.7192, 0.698, 0.6427], ["Mg", 0.514, 0.5547, 0.7992], ["N", 0.0699, 0.7448, 0.598], ["O", 0.4903, 0.4984, 0.9641], ["Mg", 0.0432, 0.3355, 0.6115], ["O", 0.7903, 0.9604, 0.7326], ["Mg", 0.9701, 0.9509, 0.8844], ["O", 0.6494, 0.1735, 0.9132], ["N", 0.9556, 0.877, 0.7747], ["O", 0.2795, 0.063, 0.8145], ["Mg", 0.9176, 0.0397, 0.7654], ["La", 0.2196, 0.2965, 0.6646], ["Mg", 0.8444, 0.4893, 0.9523], ["La", 0.0262, 0.8791, 0.8192], ["O", 0.5382, 0.5124, 0.5957], ["N", 0.8619, 0.1737, 0.6009], ["N", 0.4167, 0.8186, 0.8426], ["La", 0.6387, 0.9128, 0.8164], ["O", 0.8178, 0.6446, 0.964], ["La", 0.8037, 0.266, 0.8008], ["N", 0.5477, 0.0167, 0.7915], ["O", 0.256, 0.2019, 0.7045], ["La", 0.1737, 0.6385, 0.9276], ["O", 0.1584, 0.108, 0.9132], ["O", 0.1192, 0.9105, 0.7181], ["N", 0.1979, 0.7796, 0.7877], ["O", 0.4509, 0.3623, 0.6458], ["O", 0.5495, 0.7338, 0.7822], ["O", 0.3359, 0.6624, 0.9612], ["Mg", 0.4897, 0.3234, 0.6102], ["La", 0.8366, 0.9807, 0.6348], ["O", 0.6861, 0.5563, 0.7871], ["La", 0.038, 0.4137, 0.7431], ["O", 0.0109, 0.4932, 0.9644], ["O", 0.3486, 0.1872, 0.9633], ["N", 0.4261, 0.0931, 0.8742], ["La", 0.4056, 0.8263, 0.7604], ["La", 0.1652, 0.6461, 0.6304], ["N", 0.1267, 0.4071, 0.9098], ["O", 0.2914, 0.5765, 0.739], ["N", 0.4989, 0.0089, 0.6056], ["O", 0.4149, 0.5116, 0.689], ["La", 0.6228, 0.4845, 0.6815], ["La", 0.6327, 0.9854, 0.8899], ["Mg", 0.0096, 0.3371, 0.947], ["O", 0.365, 0.3689, 0.7852], ["Mg", 0.8633, 0.5586, 0.7834], ["La", 0.3301, 0.3784, 0.7371], ["O", 0.1335, 0.2801, 0.9646], ["La", 0.9963, 0.7174, 0.6912], ["N", 0.1089, 0.4162, 0.6473], ["La", 0.2833, 0.3399, 0.9299], ["La", 0.3164, 0.1952, 0.8538], ["O", 0.343, 0.0178, 0.7515], ["La", 0.1651, 0.9783, 0.6238], ["La", 0.915, 0.5879, 0.8733], ["O", 0.8701, 0.0536, 0.899], ["Mg", 0.6692, 0.9803, 0.7055], ["Mg", 0.3277, 0.875, 0.8736], ["N", 0.7774, 0.6144, 0.716], ["N", 0.1688, 0.4976, 0.5863], ["Mg", 0.6888, 0.1825, 0.6069], ["O", 0.8773, 0.774, 0.8596], ["N", 0.8228, 0.3839, 0.7603], ["N", 0.075, 0.0859, 0.8504], ["N", 0.5736, 0.726, 0.8917], ["La", 0.3217, 0.0238, 0.9312], ["O", 0.9107, 0.5602, 0.65], ["O", 0.0397, 0.2831, 0.702], ["Mg", 0.5259, 0.3501, 0.9564], ["O", 0.393, 0.8474, 0.9119], ["Mg", 0.7133, 0.4055, 0.7305], ["O", 0.0625, 0.5608, 0.703], ["O", 0.6861, 0.3241, 0.6929], ["O", 0.5023, 0.3095, 0.735], ["O", 0.8879, 0.8305, 0.918], ["Mg", 0.5835, 0.2878, 0.8977], ["La", 0.8953, 0.3299, 0.6743], ["N", 0.3973, 0.73, 0.6481], ["N", 0.0464, 0.0486, 0.6571], ["Mg", 0.6773, 0.6887, 0.864], ["Mg", 0.6731, 0.1634, 0.9505], ["O", 0.9331, 0.5862, 0.9196], ["N", 0.9111, 0.5505, 0.8231], ["O", 0.1587, 0.6838, 0.8735], ["O", 0.4632, 0.8914, 0.71], ["O", 0.0612, 0.405, 0.7911], ["Mg", 0.1373, 0.888, 0.7587], ["La", 0.4831, 0.5949, 0.6344], ["Mg", 0.3623, 0.9351, 0.8142], ["La", 0.0022, 0.2471, 0.8721], ["La", 0.4704, 0.213, 0.78], ["La", 0.3692, 0.078, 0.7099], ["O", 0.7466, 0.1361, 0.8512], ["O", 0.9641, 0.9464, 0.5984], ["Mg", 0.4859, 0.837, 0.9485], ["Mg", 0.6854, 0.4796, 0.8281], ["La", 0.9359, 0.0326, 0.9426], ["N", 0.1603, 0.8401, 0.9566], ["La", 0.3076, 0.6492, 0.6944], ["N", 0.8427, 0.1616, 0.96], ["O", 0.5532, 0.5612, 0.8375], ["O", 0.4978, 0.0056, 0.9628], ["O", 0.6799, 0.3304, 0.9655]]}, "structure_after_r2scan": {"lattice_angstrom": [[9.567, 5.524, 0.0], [-9.567, 5.524, 0.0], [0.0, 0.0, 49.999]], "sites_fractional": [["Ga", 0.0161, 0.5098, 0.5629], ["Ga", 0.1511, 0.8206, 0.5618], ["Ga", 0.9907, 0.9968, 0.5625], ["Ga", 0.1696, 0.3521, 0.5602], ["Ga", 0.3158, 0.6454, 0.561], ["Ga", 0.3245, 0.1625, 0.5618], ["Ga", 0.5101, 0.5023, 0.5589], ["Ga", 0.6665, 0.8314, 0.5548], ["Ga", 0.4924, 0.9932, 0.5672], ["Ga", 0.6662, 0.3333, 0.5616], ["Ga", 0.8659, 0.676, 0.559], ["Ga", 0.836, 0.1691, 0.563], ["N", 0.1703, 0.6715, 0.5461], ["N", 0.3262, 0.9932, 0.5509], ["N", 0.1592, 0.1714, 0.5503], ["N", 0.3452, 0.5007, 0.5462], ["N", 0.492, 0.8231, 0.5511], ["N", 0.4978, 0.328, 0.5484], ["N", 0.683, 0.6707, 0.5486], ["N", 0.8299, 0.0011, 0.5478], ["N", 0.6616, 0.1621, 0.5503], ["N", 0.8362, 0.495, 0.5485], ["N", 0.0076, 0.8481, 0.5453], ["N", 0.9963, 0.3346, 0.5472], ["Ga", 0.1662, 0.6672, 0.5084], ["Ga", 0.3321, 0.9982, 0.511], ["Ga", 0.1653, 0.1674, 0.5104], ["Ga", 0.3342, 0.4999, 0.5081], ["Ga", 0.4963, 0.8326, 0.5099], ["Ga", 0.4996, 0.3314, 0.5094], ["Ga", 0.6693, 0.6662, 0.5086], ["Ga", 0.8355, 0.0027, 0.5088], ["Ga", 0.6659, 0.1657, 0.5108], ["Ga", 0.834, 0.498, 0.5094], ["Ga", 0.0018, 0.8359, 0.5079], ["Ga", 0.9988, 0.3335, 0.5092], ["N", 0.0, 0.5, 0.4964], ["N", 0.1667, 0.8333, 0.4964], ["N", 0.0, 0.0, 0.4964], ["N", 0.1667, 0.3333, 0.4964], ["N", 0.3333, 0.6667, 0.4964], ["N", 0.3333, 0.1667, 0.4964], ["N", 0.5, 0.5, 0.4964], ["N", 0.6667, 0.8333, 0.4964], ["N", 0.5, 0.0, 0.4964], ["N", 0.6667, 0.3333, 0.4964], ["N", 0.8333, 0.6667, 0.4964], ["N", 0.8333, 0.1667, 0.4964], ["Ga", 0.0, 0.5, 0.4573], ["Ga", 0.1667, 0.8333, 0.4573], ["Ga", 0.0, 0.0, 0.4573], ["Ga", 0.1667, 0.3333, 0.4573], ["Ga", 0.3333, 0.6667, 0.4573], ["Ga", 0.3333, 0.1667, 0.4573], ["Ga", 0.5, 0.5, 0.4573], ["Ga", 0.6667, 0.8333, 0.4573], ["Ga", 0.5, 0.0, 0.4573], ["Ga", 0.6667, 0.3333, 0.4573], ["Ga", 0.8333, 0.6667, 0.4573], ["Ga", 0.8333, 0.1667, 0.4573], ["N", 0.1667, 0.6667, 0.4445], ["N", 0.3333, 1.0, 0.4445], ["N", 0.1667, 0.1667, 0.4445], ["N", 0.3333, 0.5, 0.4445], ["N", 0.5, 0.8333, 0.4445], ["N", 0.5, 0.3333, 0.4445], ["N", 0.6667, 0.6667, 0.4445], ["N", 0.8333, 1.0, 0.4445], ["N", 0.6667, 0.1667, 0.4445], ["N", 0.8333, 0.5, 0.4445], ["N", 0.0, 0.8333, 0.4445], ["N", 1.0, 0.3333, 0.4445], ["Ga", 0.1667, 0.6667, 0.4053], ["Ga", 0.3333, 1.0, 0.4053], ["Ga", 0.1667, 0.1667, 0.4053], ["Ga", 0.3333, 0.5, 0.4053], ["Ga", 0.5, 0.8333, 0.4053], ["Ga", 0.5, 0.3333, 0.4053], ["Ga", 0.6667, 0.6667, 0.4053], ["Ga", 0.8333, 1.0, 0.4053], ["Ga", 0.6667, 0.1667, 0.4053], ["Ga", 0.8333, 0.5, 0.4053], ["Ga", 0.0, 0.8333, 0.4053], ["Ga", 1.0, 0.3333, 0.4053], ["N", 0.0, 0.5, 0.3925], ["N", 0.1667, 0.8333, 0.3925], ["N", 0.0, 0.0, 0.3925], ["N", 0.1667, 0.3333, 0.3925], ["N", 0.3333, 0.6667, 0.3925], ["N", 0.3333, 0.1667, 0.3925], ["N", 0.5, 0.5, 0.3925], ["N", 0.6667, 0.8333, 0.3925], ["N", 0.5, 0.0, 0.3925], ["N", 0.6667, 0.3333, 0.3925], ["N", 0.8333, 0.6667, 0.3925], ["N", 0.8333, 0.1667, 0.3925], ["Ga", 0.0, 0.5, 0.3534], ["Ga", 0.1667, 0.8333, 0.3534], ["Ga", 0.0, 0.0, 0.3534], ["Ga", 0.1667, 0.3333, 0.3534], ["Ga", 0.3333, 0.6667, 0.3534], ["Ga", 0.3333, 0.1667, 0.3534], ["Ga", 0.5, 0.5, 0.3534], ["Ga", 0.6667, 0.8333, 0.3534], ["Ga", 0.5, 0.0, 0.3534], ["Ga", 0.6667, 0.3333, 0.3534], ["Ga", 0.8333, 0.6667, 0.3534], ["Ga", 0.8333, 0.1667, 0.3534], ["N", 0.1667, 0.6667, 0.3406], ["N", 0.3333, 1.0, 0.3406], ["N", 0.1667, 0.1667, 0.3406], ["N", 0.3333, 0.5, 0.3406], ["N", 0.5, 0.8333, 0.3406], ["N", 0.5, 0.3333, 0.3406], ["N", 0.6667, 0.6667, 0.3406], ["N", 0.8333, 1.0, 0.3406], ["N", 0.6667, 0.1667, 0.3406], ["N", 0.8333, 0.5, 0.3406], ["N", 0.0, 0.8333, 0.3406], ["N", 1.0, 0.3333, 0.3406], ["H", 0.3333, 1.0, 0.3202], ["H", 0.1667, 0.1667, 0.3202], ["H", 0.3333, 0.5, 0.3202], ["H", 0.5, 0.8333, 0.3202], ["H", 0.6667, 0.6667, 0.3202], ["H", 0.6667, 0.1667, 0.3202], ["H", 0.8333, 0.5, 0.3202], ["H", 0.0, 0.8333, 0.3202], ["H", 1.0, 0.3333, 0.3202], ["Ga", 0.0055, 0.5035, 0.0014], ["Ga", 0.1677, 0.8362, 0.9942], ["Ga", 0.0017, 0.9983, 0.0085], ["Ga", 0.1642, 0.33, 0.0007], ["Ga", 0.3294, 0.664, 0.9978], ["Ga", 0.3357, 0.1681, 0.9999], ["Ga", 0.4975, 0.5059, 0.0013], ["Ga", 0.664, 0.8344, 0.9977], ["Ga", 0.4969, 0.0, 0.0003], ["Ga", 0.6714, 0.3332, 0.0034], ["Ga", 0.829, 0.6655, 0.001], ["Ga", 0.8374, 0.169, 0.9976], ["N", 0.1698, 0.6737, 0.012], ["N", 0.3301, 0.9996, 0.0123], ["N", 0.1694, 0.1664, 0.0139], ["N", 0.3281, 0.4991, 0.013], ["N", 0.4982, 0.8318, 0.0119], ["N", 0.5026, 0.3373, 0.0132], ["N", 0.6661, 0.6717, 0.0131], ["N", 0.8329, 0.999, 0.0123], ["N", 0.6681, 0.1637, 0.0133], ["N", 0.8369, 0.5029, 0.0138], ["N", 0.0005, 0.8302, 0.0127], ["N", 0.0002, 0.3335, 0.0135], ["Ga", 0.1683, 0.6688, 0.0509], ["Ga", 0.3322, 0.999, 0.0511], ["Ga", 0.1695, 0.1691, 0.053], ["Ga", 0.3324, 0.5009, 0.0518], ["Ga", 0.4992, 0.8325, 0.051], ["Ga", 0.5002, 0.334, 0.052], ["Ga", 0.6666, 0.6679, 0.0518], ["Ga", 0.8303, 0.9998, 0.0521], ["Ga", 0.6667, 0.1653, 0.0519], ["Ga", 0.8344, 0.5005, 0.0524], ["Ga", 0.0011, 0.8303, 0.0522], ["Ga", 0.9995, 0.3332, 0.0519], ["N", 0.0, 0.5, 0.0647], ["N", 0.1667, 0.8333, 0.0647], ["N", 0.0, 0.0, 0.0647], ["N", 0.1667, 0.3333, 0.0647], ["N", 0.3333, 0.6667, 0.0647], ["N", 0.3333, 0.1667, 0.0647], ["N", 0.5, 0.5, 0.0647], ["N", 0.6667, 0.8333, 0.0647], ["N", 0.5, 0.0, 0.0647], ["N", 0.6667, 0.3333, 0.0647], ["N", 0.8333, 0.6667, 0.0647], ["N", 0.8333, 0.1667, 0.0647], ["Ga", 0.0, 0.5, 0.1039], ["Ga", 0.1667, 0.8333, 0.1039], ["Ga", 0.0, 0.0, 0.1039], ["Ga", 0.1667, 0.3333, 0.1039], ["Ga", 0.3333, 0.6667, 0.1039], ["Ga", 0.3333, 0.1667, 0.1039], ["Ga", 0.5, 0.5, 0.1039], ["Ga", 0.6667, 0.8333, 0.1039], ["Ga", 0.5, 0.0, 0.1039], ["Ga", 0.6667, 0.3333, 0.1039], ["Ga", 0.8333, 0.6667, 0.1039], ["Ga", 0.8333, 0.1667, 0.1039], ["N", 0.1667, 0.6667, 0.1167], ["N", 0.3333, 1.0, 0.1167], ["N", 0.1667, 0.1667, 0.1167], ["N", 0.3333, 0.5, 0.1167], ["N", 0.5, 0.8333, 0.1167], ["N", 0.5, 0.3333, 0.1167], ["N", 0.6667, 0.6667, 0.1167], ["N", 0.8333, 1.0, 0.1167], ["N", 0.6667, 0.1667, 0.1167], ["N", 0.8333, 0.5, 0.1167], ["N", 0.0, 0.8333, 0.1167], ["N", 1.0, 0.3333, 0.1167], ["Ga", 0.1667, 0.6667, 0.1558], ["Ga", 0.3333, 1.0, 0.1558], ["Ga", 0.1667, 0.1667, 0.1558], ["Ga", 0.3333, 0.5, 0.1558], ["Ga", 0.5, 0.8333, 0.1558], ["Ga", 0.5, 0.3333, 0.1558], ["Ga", 0.6667, 0.6667, 0.1558], ["Ga", 0.8333, 1.0, 0.1558], ["Ga", 0.6667, 0.1667, 0.1558], ["Ga", 0.8333, 0.5, 0.1558], ["Ga", 0.0, 0.8333, 0.1558], ["Ga", 1.0, 0.3333, 0.1558], ["N", 0.0, 0.5, 0.1686], ["N", 0.1667, 0.8333, 0.1686], ["N", 0.0, 0.0, 0.1686], ["N", 0.1667, 0.3333, 0.1686], ["N", 0.3333, 0.6667, 0.1686], ["N", 0.3333, 0.1667, 0.1686], ["N", 0.5, 0.5, 0.1686], ["N", 0.6667, 0.8333, 0.1686], ["N", 0.5, 0.0, 0.1686], ["N", 0.6667, 0.3333, 0.1686], ["N", 0.8333, 0.6667, 0.1686], ["N", 0.8333, 0.1667, 0.1686], ["Ga", 0.0, 0.5, 0.2078], ["Ga", 0.1667, 0.8333, 0.2078], ["Ga", 0.0, 0.0, 0.2078], ["Ga", 0.1667, 0.3333, 0.2078], ["Ga", 0.3333, 0.6667, 0.2078], ["Ga", 0.3333, 0.1667, 0.2078], ["Ga", 0.5, 0.5, 0.2078], ["Ga", 0.6667, 0.8333, 0.2078], ["Ga", 0.5, 0.0, 0.2078], ["Ga", 0.6667, 0.3333, 0.2078], ["Ga", 0.8333, 0.6667, 0.2078], ["Ga", 0.8333, 0.1667, 0.2078], ["N", 0.1667, 0.6667, 0.2206], ["N", 0.3333, 1.0, 0.2206], ["N", 0.1667, 0.1667, 0.2206], ["N", 0.3333, 0.5, 0.2206], ["N", 0.5, 0.8333, 0.2206], ["N", 0.5, 0.3333, 0.2206], ["N", 0.6667, 0.6667, 0.2206], ["N", 0.8333, 1.0, 0.2206], ["N", 0.6667, 0.1667, 0.2206], ["N", 0.8333, 0.5, 0.2206], ["N", 0.0, 0.8333, 0.2206], ["N", 1.0, 0.3333, 0.2206], ["H", 0.3333, 1.0, 0.241], ["H", 0.1667, 0.1667, 0.241], ["H", 0.3333, 0.5, 0.241], ["H", 0.5, 0.8333, 0.241], ["H", 0.6667, 0.6667, 0.241], ["H", 0.6667, 0.1667, 0.241], ["H", 0.8333, 0.5, 0.241], ["H", 0.0, 0.8333, 0.241], ["H", 1.0, 0.3333, 0.241], ["La", 0.783, 0.6062, 0.6167], ["O", 0.6757, 0.4139, 0.8663], ["La", 0.6527, 0.6696, 0.9313], ["O", 0.5285, 0.4064, 0.9189], ["La", 0.4534, 0.9593, 0.6498], ["N", 0.7043, 0.0745, 0.6657], ["O", 0.3105, 0.1696, 0.5985], ["La", 0.0059, 0.0673, 0.7082], ["O", 0.603, 0.3068, 0.8162], ["O", 0.0778, 0.2137, 0.7535], ["O", 0.6593, 0.345, 0.6001], ["O", 0.8585, 0.1024, 0.7977], ["Mg", 0.974, 0.7667, 0.9401], ["La", 0.1281, 0.6113, 0.8174], ["Mg", 0.5944, 0.2154, 0.8494], ["La", 0.7154, 0.7376, 0.7522], ["La", 0.349, 0.62, 0.8666], ["O", 0.1747, 0.4104, 0.8435], ["La", 0.1158, 0.2574, 0.8052], ["O", 0.6575, 0.8398, 0.9604], ["O", 0.1787, 0.8532, 0.6544], ["O", 0.684, 0.7151, 0.6406], ["Mg", 0.4946, 0.5663, 0.7993], ["N", 0.0033, 0.6928, 0.5898], ["O", 0.4938, 0.5071, 0.965], ["Mg", 0.0311, 0.3394, 0.6111], ["O", 0.7767, 0.9721, 0.7311], ["Mg", 0.9261, 0.9418, 0.8809], ["O", 0.6293, 0.1759, 0.915], ["N", 0.9384, 0.8787, 0.7739], ["O", 0.2644, 0.0751, 0.8171], ["Mg", 0.9023, 0.0442, 0.7648], ["La", 0.196, 0.3217, 0.6664], ["Mg", 0.841, 0.4958, 0.9515], ["La", 0.0085, 0.8766, 0.8181], ["O", 0.5365, 0.5165, 0.5951], ["N", 0.8541, 0.1767, 0.6003], ["N", 0.4101, 0.8307, 0.844], ["La", 0.6304, 0.9227, 0.8171], ["O", 0.8197, 0.6525, 0.9644], ["La", 0.7823, 0.2684, 0.7981], ["N", 0.5392, 0.0325, 0.7938], ["O", 0.2493, 0.2194, 0.7037], ["La", 0.1665, 0.6438, 0.9262], ["O", 0.19, 0.1477, 0.911], ["O", 0.1076, 0.9205, 0.7183], ["N", 0.1924, 0.7979, 0.7887], ["O", 0.4257, 0.3861, 0.6444], ["O", 0.5343, 0.7469, 0.7825], ["O", 0.3294, 0.6633, 0.961], ["Mg", 0.4749, 0.3294, 0.6111], ["La", 0.8123, 0.9907, 0.6346], ["O", 0.6688, 0.5707, 0.7874], ["La", 0.0226, 0.4243, 0.7432], ["O", 0.0063, 0.5009, 0.9646], ["O", 0.3535, 0.1968, 0.9637], ["N", 0.4176, 0.1012, 0.875], ["La", 0.3986, 0.8465, 0.7615], ["La", 0.1281, 0.6407, 0.6307], ["N", 0.1146, 0.4092, 0.9111], ["O", 0.2733, 0.5934, 0.7412], ["N", 0.5013, 0.9964, 0.6048], ["O", 0.3897, 0.5205, 0.6929], ["La", 0.5904, 0.4923, 0.6824], ["La", 0.6147, 0.9946, 0.8889], ["Mg", 0.0098, 0.3457, 0.9484], ["O", 0.3444, 0.382, 0.7864], ["Mg", 0.8471, 0.5743, 0.7825], ["La", 0.3113, 0.3911, 0.7383], ["O", 0.1393, 0.2925, 0.9648], ["La", 0.9758, 0.7238, 0.6926], ["N", 0.0649, 0.4193, 0.6472], ["La", 0.2938, 0.3695, 0.9302], ["La", 0.2781, 0.1915, 0.8605], ["O", 0.3342, 0.0347, 0.7528], ["La", 0.1367, 0.9941, 0.6255], ["La", 0.9046, 0.6, 0.8726], ["O", 0.8535, 0.0586, 0.8987], ["Mg", 0.6564, 0.9947, 0.7039], ["Mg", 0.3147, 0.8821, 0.8737], ["N", 0.7532, 0.622, 0.7154], ["N", 0.1798, 0.5019, 0.588], ["Mg", 0.6803, 0.1814, 0.6083], ["O", 0.8451, 0.7698, 0.8592], ["N", 0.8151, 0.4054, 0.7591], ["N", 0.0441, 0.084, 0.8511], ["N", 0.5558, 0.7254, 0.8942], ["La", 0.3296, 0.0379, 0.9307], ["O", 0.8638, 0.5581, 0.6531], ["O", 0.0187, 0.291, 0.7017], ["Mg", 0.5292, 0.3591, 0.9561], ["O", 0.3827, 0.8568, 0.9123], ["Mg", 0.6905, 0.4165, 0.7312], ["O", 0.0469, 0.5719, 0.7033], ["O", 0.6343, 0.3133, 0.6949], ["O", 0.4841, 0.3262, 0.7383], ["O", 0.8941, 0.846, 0.9172], ["Mg", 0.5768, 0.2964, 0.8968], ["La", 0.8641, 0.3357, 0.6756], ["N", 0.3588, 0.7261, 0.649], ["N", 0.0306, 0.0696, 0.6564], ["Mg", 0.6491, 0.6762, 0.8658], ["Mg", 0.6721, 0.1662, 0.9512], ["O", 0.9285, 0.5962, 0.9192], ["N", 0.9069, 0.5874, 0.8224], ["O", 0.1478, 0.6912, 0.8746], ["O", 0.4533, 0.9098, 0.7102], ["O", 0.0414, 0.4086, 0.7918], ["Mg", 0.1274, 0.9005, 0.7584], ["La", 0.4502, 0.6065, 0.6288], ["Mg", 0.3513, 0.9474, 0.8158], ["La", 0.9833, 0.2577, 0.8722], ["La", 0.4427, 0.224, 0.7831], ["La", 0.3801, 0.1117, 0.7118], ["O", 0.7338, 0.1523, 0.8518], ["O", 0.9445, 0.9373, 0.5978], ["Mg", 0.4803, 0.8374, 0.9476], ["Mg", 0.6765, 0.5, 0.8271], ["La", 0.9485, 0.0547, 0.9393], ["N", 0.1605, 0.8532, 0.9569], ["La", 0.2957, 0.6687, 0.6968], ["N", 0.8441, 0.1652, 0.9605], ["O", 0.5294, 0.569, 0.8377], ["O", 0.4977, 0.0065, 0.9634], ["O", 0.6808, 0.3355, 0.9661]]}, "definitions": "The barrier for holes is the channel's valence edge less the insulator's, and that for electrons is the insulator's conduction edge less the channel's. By our own rule, the glass's valence edge passes over one filled level for every 20 anions, which in oxides usually puts it 0.2 to 0.7 eV under the highest, and with nitrogen can put it further. Its conduction edge passes over up to as many empty levels that are spread over fewer than ten atoms.", "run_times": ["r²SCAN and HSE06 on the channel's crystal (4 atoms): 11 s on 16 vCPUs (Intel Xeon).", "melt, quench and vibrations of the glass with PET-MAD, 6 runs (100 atoms): 1,719 to 1,904 s each on 4 vCPUs (AMD EPYC).", "r²SCAN relaxation of the glass in the DFT code, 6 runs (100 atoms): 181 to 784 s each on 16 vCPUs (AMD EPYC, Intel Xeon).", "levels of the glass in the DFT code, once with HSE06 and twice with dielectric-dependent PBE0, 6 runs (100 atoms): 412 to 674 s each on 16 vCPUs (AMD EPYC, Intel Xeon).", "melt and quench of the insulator on the channel with PET-MAD, 10 runs (293 atoms): 895 to 1,845 s each on 16 vCPUs (AMD EPYC, Intel Xeon).", "r²SCAN relaxation of the stack in the DFT code, 10 runs (383 atoms): 543 to 1,106 s each on 16 vCPUs (AMD EPYC, Intel Xeon)."]}